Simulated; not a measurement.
{"formula": "Fe4O2(O3)(AsO4)3(O2)2", "space_group": "Cmm2", "property": "refractive index and optical absorption", "method": {"name": "r²SCAN+U by independent particles, moved to HSE06's gap, without excitons, local fields, phonons or spin–orbit coupling", "program": "dft", "known_error": "We have no test on magnets, and in our tests on 54 other crystals with direct gaps over 1.2 eV, it missed the refractive index measured below the gap by 3% on average."}, "notes": ["Local fields, which are strong in an O–O pair, would lower the index most along its bond, and can halve the birefringence.", "The onsets share the error of HSE06's gap. In our tests on 44 magnetic insulators of 3d metals, HSE06 missed the measured gap, mostly an edge of absorption, by 0.7 eV on average, and was usually too wide.", "The remaining notes are on the crystal's structure and ground state.", "In our tests on oxides, the gap in r²SCAN with a U missed measured ones by 0.5 eV on average, and was about as often too wide as too narrow.", "r²SCAN+U can choose the wrong magnetic order, or give one to a crystal that really has none."], "caution": "Some of these results are doubtful; see the notes after them.", "values": {"refractive_index_at_long_wavelengths": 1.62, "electronic_permittivity": 2.61, "refractive_index_at_589_nm": 1.66, "refractive_index_at_589_nm_by_polarisation": {"along a": 1.76, "along b": 1.62, "along c": 1.6}, "birefringence_at_long_wavelengths": 0.121, "birefringence_at_589_nm": 0.155, "abbe_number": 16, "onset_of_direct_absorption_at_1_per_μm_eV": 3.11, "onset_above_band_gap_eV": 0.35, "onset_of_direct_absorption_at_10_per_μm_eV": 4.46, "direct_absorption_at_589_nm_per_μm": 0, "efficiency_of_an_ideal_solar_cell_0.5_μm_thick_by_direct_absorption_percent": 3.1}, "structure": {"cell": {"a": 11.324, "b": 11.862, "c": 7.765}, "sites": [["Fe", "4d", 0.1924, 0, 0], ["Fe", "4e", 0, 0.1343, 0.2957], ["As", "2a", 0, 0, 0.6612], ["As", "4c", 0.25, 0.25, 0.1416], ["O", "2b", 0, 0.5, 0.2468], ["O", "4d", 0.092, 0, 0.1906], ["O", "4d", 0.1208, 0, 0.7855], ["O", "4d", 0.405, 0, 0.3306], ["O", "4e", 0, 0.1147, 0.5347], ["O", "4e", 0, 0.2393, 0.8838], ["O", "4e", 0, 0.3219, 0.7937], ["O", "8f", 0.1287, 0.2337, 0.2624], ["O", "8f", 0.2275, 0.3636, 0.0143]], "relaxed_in": "r²SCAN+U (U = 2.5 eV on Fe)", "starting_structure": "a calculated one from the Alexandria database"}, "ground_state": {"method": "r²SCAN+U", "program": "dft", "energy_above_hull_meV_per_atom": 107, "magnetic_order": "antiferromagnetic", "kind_of_order_is_decided_in_this_method": false}, "notes_on_the_results": {"notes": ["Every transition is moved up by 1.57 eV, which makes the least direct gap 2.76 eV, as in HSE06. That is also its band gap, to within 0.02 eV.", "The transition across r²SCAN+U's least direct gap is forbidden or nearly so: its Kane energy 2|p|²/m is under 0.01 eV. The first transition at that point whose mean Kane energy is 1 eV or more lies 2.25 eV higher.", "Direct absorption that is under 1 per μm, but can still matter in a thick piece, begins at the least direct gap of 2.76 eV.", "Some polarisation reaches 1 per μm at 3.07 eV, and at 3.40 eV all of them do, a spread of 0.33 eV. By axis, it is first reached at 3.17 eV along a, 3.40 eV along b and 3.07 eV along c.", "Up to 10 eV, the mean ε₂, smoothed by 0.1 eV, has 6 peaks, of which the lowest in energy and the most prominent are 0.44 at 3.3 eV, 1.4 at 4.5 eV, 2.2 at 5.8 eV and 2.3 at 9.4 eV.", "Sunlight (AM1.5G) offers 3.5 mA/cm² above the band gap of 2.75 eV, of which a film 500 nm thick on a mirror, with no reflection at its front, absorbs 1.4. With only the radiative loss of a perfect absorber with that gap, a film's efficiency would be 3.1%. That is as uncertain as the absorption near the edge.", "The shift exceeds the gap that it corrects, so the strength of the absorption near the edge is uncertain. Where that absorption is strong, the index is uncertain too, even at long wavelengths. In a magnet one shift for all transitions is crude, and those within an ion's own shell, which colour many such crystals, are missing.", "The remaining notes are on the crystal's structure and ground state.", "The crystal's relaxation moved far from the starting structure.", "The crystal holds O₂ or O₃ units that are hardly reduced. They gain from oxygen's fitted energy without having reacted, so it looks more stable than it is.", "The magnetic order is undecided, since the lowest states are too close to rank with confidence."]}, "run_times": {"this_property": ["HSE06 single point with band energies (56 atoms, 4 k-points, bands at 7 k-points, spin-polarised): 2.5 min on 32 vCPUs (AMD EPYC).", "r²SCAN+U single point with independent-particle optics (56 atoms, 54 k-points, 478 bands, k·p interpolation between the k-points, spin-polarised): 6.4 min on 16 vCPUs (AMD EPYC).", "r²SCAN+U single point with independent-particle optics (56 atoms, 54 k-points, 1 k-point for the optics, 116 empty bands, spin-polarised): 5.0 min on 16 vCPUs (AMD EPYC).", "Together these used 4.4 vCPU-hours."]}}